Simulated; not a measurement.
{"formula": "Y12Ru6In", "space_group": "Im-3", "property": "magnetic moments under pressure", "method": {"name": "r²SCAN, from cells of slightly less and more volume with the shape and atoms relaxed, at 0 K", "program": "dft", "known_error": "In our tests of r²SCAN on three strongly magnetic metals, the net moment's fall with pressure was within 12% of the measured one in two of them, but three times too small in YFe₂, and in 29 crystals whose d ln m/d ln V was 1 or more, another meta-GGA found no magnetic order in half, and typically differed by a factor of two in the rest."}, "caution": "Some of these results are doubtful; see the notes after them.", "structure": {"cell": {"a": 9.87}, "sites": [["Y", "24g", 0, 0.193, 0.2983], ["Ru", "12e", 0.1219, 0, 0.5], ["In", "2a", 0, 0, 0]], "relaxed_in": "r²SCAN", "starting_structure": "a calculated one from the Alexandria database"}, "values": {"log_moment_slope_with_log_volume": 5.22, "hydrostatic_bulk_modulus_GPa": 60.2}, "ground_state": {"method": "r²SCAN", "program": "dft", "energy_above_hull_meV_per_atom": 65, "magnetic_order": "ferromagnetic"}, "notes_on_the_results": {"notes": ["With 2% less and more volume (steps of 0.02 in ln V), and the shape and atoms relaxed, in the same magnetic order, the pressure changes by +1.25 and −1.16 GPa, which is a bulk modulus of 60.2 GPa.", "The integral of the spin density's size, which is 0.12 μB per atom, changes by −11.15% when squeezed and by +9.71% when stretched, so d ln m/d ln V is 5.22. The net moment changes by −0.179 and +0.130 μB per formula unit.", "Its elastic constants didn't settle whether the structure is mechanically stable, and these results are for it with its symmetry kept.", "The remaining notes are on the crystal's structure and ground state.", "DFT often gives a metal weak moments that the real one lacks, so this one's may not be real."]}, "run_times": {"this_property": ["r²SCAN relaxation in a fixed cell, 3 runs (19 atoms, 6×6×6 k-mesh, spin-polarised): from 60 s (3 steps) to 2.0 min (5 steps) on 16 vCPUs (Intel Xeon), summing to 4.5 min."]}}